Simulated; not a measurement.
{"formula": "Rh5Pt4", "space_group": "I4/mmm", "property": "optical response and colour of a metal", "method": {"name": "r²SCAN", "program": "dft", "known_error": "In our tests on 21 metals, its reflectance near 633 nm missed the measured one by 4 percentage points in the median, but by 19 to 28 in copper, TiN and AuAl₂, and in an earlier test by 38 in VN."}, "notes": ["The spectrum is that of independent particles, without local fields or spin–orbit coupling. The free electrons' damping isn't calculated, but taken as 0.1 eV. The transitions between bands are smeared by 0.1 eV, and their lifetimes, which would smooth peaks and dips, are left out.", "A reflectance is a flat surface's at normal incidence, and the colour is that of its mirror reflection in daylight. They and ε are means over polarisations. The film is free-standing and has that mean ε, and the sunlight is AM1.5G. The sphere is far smaller than the wavelength, and a value for a range is a mean over photon energy.", "These are the figures of the magnetic order that is given, and can change much with that order. The plasma energy and colour can be far off if the moments are false.", "The lowest plasmon is taken as the first energy at which ε₁ rises through zero with an ε₂ under 2, or under 5 if that zero is sharp.", "The remaining notes are on the crystal's structure and ground state.", "The magnetic orders were compared without spin–orbit coupling, which is strong on Rh, and can change which is lowest."], "caution": "The crystal's structure or ground state is in some doubt; see the notes after the results.", "values": {"unscreened_plasma_energy_of_free_electrons_eV": 7.31, "least_unscreened_plasma_energy_over_polarisations_eV": 7.2, "polarisation_of_plasmon_and_onset": "none, as they are those of the mean ε", "lowest_plasmon_eV": null, "interband_onset_eV": null, "reflectance_percent": {"450 nm": 75, "550 nm": 80, "633 nm": 80, "650 nm": 80}, "permittivity_at_633_nm": {"ε1": -30, "ε2": 29}, "interband_ε2": {"0.5 eV": 161, "0.75 eV": 86, "1 eV": 61, "1.25 eV": 49, "1.5 eV": 39, "2 eV": 28, "3 eV": 14, "5 eV": 4.3}, "plasmonic_quality_−ε1/ε2_at_633_nm": 1.0, "colour_CIELAB": {"L*": 91, "a*": -1, "b*": 3, "C*": 3}, "sunlight_absorbed_by_an_opaque_piece_percent": 18, "daylight_through_a_10_nm_film_percent": 12, "width_of_hyperbolic_range_eV": 0.0, "absorption_of_a_small_sphere_in_water_um2_per_um3": {"400 to 700 nm": 7.9, "700 to 1350 nm": 1.6}, "mean_interband_ε2_from_800_to_2500_nm": 70}, "structure": {"cell": {"a": 8.204, "c": 3.862}, "sites": [["Rh", "2a", 0, 0, 0], ["Rh", "8h", 0.3358, 0.3358, 0], ["Pt", "8i", 0.3282, 0, 0]], "relaxed_in": "r²SCAN", "starting_structure": "a calculated one from the Alexandria database"}, "ground_state": {"method": "r²SCAN", "program": "dft", "energy_above_hull_meV_per_atom": 5, "magnetic_order": "ferromagnetic", "kind_of_order_is_decided_in_this_method": false}, "notes_on_the_results": {"notes": ["The free electrons' plasma energy is 7.31 eV (7.2 across c and 7.5 along c). The mean ε₁ first rises through zero at 8.17 eV, but with an ε₂ of 2.6 that is too damped to count as a plasmon. With such a loss a zero counts only if its width is under a fifth of its energy, and this one's width is 7.08 eV. The mean ε has no plasmon up to 24 eV.", "The mean ε₂ of the transitions between bands is already over 1 at 0.3 eV, the lowest energy that is looked at, so no onset is given.", "The absorption of a small sphere of it in water has no strong, clear peak between 0.5 and 5 eV, but rises to 109 μm² per μm³ by 5 eV. The sphere's plasmon needs ε₁ near −3.5 and a small ε₂.", "The remaining notes are on the crystal's structure and ground state.", "The magnetic order is undecided, since the lowest states are too close to rank with confidence. DFT often gives a metal weak moments that the real one lacks, so this one's may not be real."]}, "run_times": {"this_property": ["r²SCAN single point with independent-particle optics (9 atoms, 648 k-points, 172 bands, k·p interpolation between the k-points, spin-polarised): 6.5 min on 4 vCPUs (Intel Xeon)."]}}